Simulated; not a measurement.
{"formula": "TlBa2ReO6", "space_group": "R-3", "property": "effective masses", "method": {"name": "r²SCAN without spin–orbit coupling or phonons, as the bare bands' conductivity masses, averaged over each edge's carriers at 300 K", "program": "The DFT code and BoltzTraP2 26.3.1", "known_error": "In our tests against HSE06 with spin–orbit coupling, r²SCAN's mean masses were 8% off for the electrons of 12 semiconductors and 13% off for the holes of nine, which were mostly too light."}, "notes": ["A carrier's mass is the harmonic mean over directions.", "The distance to the next band is the least at one k-point, among the states within 0.1 eV of the edge.", "Spin–orbit coupling on its heavy atoms can change the masses markedly.", "Coordinates of k are in the reciprocal axes of the conventional cell.", "The remaining notes are on the crystal's structure and ground state.", "The gap in r²SCAN is typically 20 to 30% too narrow, by our tests.", "With spin–orbit coupling a gap in r²SCAN is usually too narrow, so it needn't be nearer the real one than the gap without."], "values": {"electron_mass_mₑ": 1.1, "electron_masses_by_direction_mₑ": {"in the ab plane": 1.2, "along c": 0.98}, "electron_density_of_states_mass_mₑ": 2.5, "effective_density_of_conduction_states_at_300_K_per_cm3": 9.8e+19, "conduction_bottom_at": "zone-boundary point k = (0.5, 0, 0.5)", "distance_to_the_next_conduction_band_eV": 0.2, "hole_mass_mₑ": 0.74, "hole_masses_by_direction_mₑ": {"in the ab plane": 0.69, "along c": 0.85}, "hole_density_of_states_mass_mₑ": 2.4, "effective_density_of_valence_states_at_300_K_per_cm3": 9.4e+19, "valence_top_at": "zone-boundary point k = (0.5, 0, 0.5)", "distance_to_the_next_valence_band_eV": 0.89}, "structure": {"cell": {"a": 6.39, "c": 14.371}, "sites": [["Tl", "3a", 0, 0, 0], ["Ba", "6c", 0, 0, 0.2567], ["Re", "3b", 0, 0, 0.5], ["O", "18f", 0.0331, 0.2546, 0.576]], "relaxed_in": "r²SCAN", "starting_structure": "a calculated one from the Alexandria database"}, "ground_state": {"method": "r²SCAN", "program": "dft", "energy_above_hull_meV_per_atom": 28, "magnetic_order": "none"}, "run_times": {"this_property": ["r²SCAN single point with band energies, 2 runs (10 atoms, 4×4×4 k-mesh): 11 s (bands at 60 k-points) and 11 s (bands at 43 k-points) on 4 vCPUs (Intel Xeon).", "r²SCAN single point with band energies, 4 runs (10 atoms, 4×4×4 k-mesh): from 5 s (bands at 286 k-points) to 13 s (bands at 320 k-points) on 16 vCPUs, summing to 32 s.", "BoltzTraP2, band interpolation and Boltzmann transport (10 atoms, 4 bands, 624 irreducible k-points): 31 s on 4 vCPUs (Intel Xeon).", "Together these used 12 vCPU-minutes."]}}